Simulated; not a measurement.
{"formula": "MgInMoO4", "space_group": "Imma", "property": "core-level binding energy in X-ray photoemission", "of": {"line": "O 1s"}, "method": {"name": "HSE06 without the valence electrons' spin–orbit coupling, with a core electron taken out of one atom in a supercell of 84 atoms, and the valence electrons relaxed (ΔSCF)", "program": "dft", "known_error": "In our tests without moments, this calculation in HSE06 missed 25 measured lines of B to Ti by 0.45 eV on average, mostly on the low side."}, "notes": ["The spins were started in the crystal's antiferromagnetic order, but without its U.", "Counted from the valence band's top, an energy tells as much of that top as of the atom's charge, and a spectrum that is counted from the Fermi level would lie higher.", "The sites of O are numbered as the structure lists them, and a value without a site is the mean over its atoms.", "The energies are the calculation's own, with no measured line to set their scale. In the supercell, the DFT code's search for a lower state of the electrons was off. Satellites, vibrations and surfaces are left out.", "The remaining notes are on the crystal's structure and ground state.", "The gap in r²SCAN+U may be too narrow, but a U on Mo or W can also open a gap in a crystal that is really a metal.", "r²SCAN+U can choose the wrong magnetic order, or give one to a crystal that really has none."], "caution": "The crystal's structure or ground state is in some doubt; see the notes after the results.", "values": {"binding_energy_from_the_valence_band_top_eV": 528.91, "binding_energy_from_the_valence_band_top_by_site_eV": {"O1": 528.91, "O2": 528.91}, "counted_from": "the valence band's top"}, "structure": {"cell": {"a": 6.344, "b": 6.128, "c": 8.976}, "sites": [["Mg", "4e", 0, 0.25, 0.6245], ["In", "4c", 0.25, 0.25, 0.25], ["Mo", "4a", 0, 0, 0], ["O", "8h", 0, 0.0089, 0.2393], ["O", "8i", 0.2397, 0.25, 0.0063]], "relaxed_in": "r²SCAN+U (U = 2.7 eV on Mo)", "starting_structure": "a calculated one from the Alexandria database"}, "ground_state": {"method": "r²SCAN+U", "program": "dft", "energy_above_hull_meV_per_atom": 28, "magnetic_order": "antiferromagnetic"}, "notes_on_the_results": {"notes": ["The same calculation in plain r²SCAN gives a mean of 530.34 eV. Part of that difference is the core's own, and alike in all of the element's crystals.", "The hole leaves the supercell charged. The DFT code adds 0.48 eV for its periodic images, with the electrons' permittivity of 4.2 to 4.5 that it gives in PBEsol+U.", "The remaining notes are on the crystal's structure and ground state.", "A U works against bonds between atoms of Mo or W, and favours moments in their place. In this crystal, atoms of Mo or W have moments, and their polyhedra share edges or faces. Not all such neighbours really bond. But if these do, their moments, their couplings and the gap may be false, and a form with shorter bonds may be more stable. An oxide may also seem much more stable than it is: of 36 with such moments, the U lowered the energy above the hull in 28, and by over 100 meV per atom in 11."]}, "run_times": {"this_property": ["HSE06 single point (28 atoms, 15 k-points, spin-polarised): 44 s on 16 vCPUs (Intel Xeon).", "PBEsol+U DFPT permittivity and Born charges with their ground state (28 atoms, 64 k-points, further k-points of its own for the field's response, spin-polarised): 95 s on 16 vCPUs (Intel Xeon).", "pydefect, image-charge correction: 2 s on 4 vCPUs (AMD EPYC).", "HSE06 ΔSCF core-level binding energy from a ground state and a core-hole run, 2 runs (84 atoms, 5 k-points, spin-polarised): 31 to 47 min each on 32 vCPUs (Intel Xeon).", "r²SCAN+U single point (28 atoms, 15 k-points, spin-polarised): 22 s on 4 vCPUs (Intel Xeon).", "r²SCAN single point (28 atoms, 15 k-points, spin-polarised): 20 s on 4 vCPUs (Intel Xeon).", "r²SCAN ΔSCF core-level binding energy from a ground state and a core-hole run, 2 runs (84 atoms, 5 k-points, spin-polarised): 3.0 to 6.6 min each on 16 vCPUs (Intel Xeon).", "Together these used 45 vCPU-hours."]}}